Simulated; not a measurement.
{"formula": "Cs3PuO4(OH)2·H2O", "space_group": "P2_1/c", "property": "refractive index and optical absorption", "method": {"name": "r²SCAN by independent particles, moved to HSE06's gap, without excitons, local fields, phonons or spin–orbit coupling", "program": "dft", "known_error": "We have no test on magnets, and in our tests on 54 other crystals with direct gaps over 1.2 eV, it missed the refractive index measured below the gap by 3% on average."}, "notes": ["In a magnet one shift for all transitions is crude, and those within an ion's own shell, which colour many such crystals, are missing. With Pu, spin–orbit coupling could lower the edge by anything from almost nothing to about 1.2 eV, and no value from this spectrum is corrected for that. If p, d or f levels of Pu form a band edge, spin–orbit coupling mixes them, which can brighten a weak or forbidden transition, though not one that parity forbids. r²SCAN misplaces the f levels of Pu, so the transitions from or to them are unreliable.", "Spin–orbit coupling, which is left out, splits a partly filled f shell, and may change the gap and this spectrum markedly.", "The onsets share the error of HSE06's gap. We have no test on such magnets, and in our tests on four magnetic dioxides of actinides HSE06 missed the measured gap by 0.3 eV on average.", "Coordinates of k are in the reciprocal axes of the conventional cell.", "The remaining notes are on the crystal's structure and ground state.", "A partly filled 5f shell has several states in r²SCAN, and a calculation can end in one that is up to 0.1 eV per atom above the lowest, with another gap and another ranking of the magnetic orders.", "r²SCAN puts the filled 5f levels of plutonium too high and the empty ones too low, so the real gap may be much wider than r²SCAN's, as it was by 1.5 to 2 eV in our tests of three dioxides.", "With spin–orbit coupling a gap in r²SCAN is usually too narrow, so it needn't be nearer the real one than the gap without.", "r²SCAN can choose the wrong magnetic order, or give one to a crystal that really has none."], "caution": "The crystal's structure or ground state is in some doubt; see the notes after the results.", "structure": {"cell": {"a": 6.738, "b": 11.729, "c": 14.09, "beta": 117.4}, "sites": [["Cs", "4e", 0.0218, 0.2203, 0.2474], ["Cs", "4e", 0.257, 0.6226, 0.0545], ["Cs", "4e", 0.4581, 0.5398, 0.6294], ["Pu", "4e", 0.3811, 0.2045, 0.5933], ["O", "4e", 0.0401, 0.018, 0.8639], ["O", "4e", 0.0728, 0.1694, 0.0087], ["O", "4e", 0.2134, 0.1147, 0.6399], ["O", "4e", 0.2771, 0.1177, 0.4674], ["O", "4e", 0.3146, 0.5762, 0.8213], ["O", "4e", 0.4528, 0.7042, 0.453], ["O", "4e", 0.4882, 0.2117, 0.2206], ["H", "4e", 0.0409, 0.1196, 0.0548], ["H", "4e", 0.0546, 0.0781, 0.9175], ["H", "4e", 0.0909, 0.5408, 0.7043], ["H", "4e", 0.3061, 0.5192, 0.8688]], "relaxed_in": "r²SCAN", "starting_structure": "a calculated one from the Materials Project"}, "values": {"refractive_index_at_long_wavelengths": 1.76, "electronic_permittivity": 3.08, "refractive_index_at_589_nm": 1.79, "refractive_index_at_589_nm_by_polarisation": {"nearly perpendicular to the bc plane": 1.73, "along b": 1.78, "at 5° from c": 1.86}, "birefringence_at_long_wavelengths": 0.111, "birefringence_at_589_nm": 0.12, "abbe_number": 28, "onset_of_direct_absorption_at_1_per_μm_eV": 4.18, "onset_above_band_gap_eV": 0.42, "onset_of_direct_absorption_at_10_per_μm_eV": 4.26, "direct_absorption_at_589_nm_per_μm": 0, "efficiency_of_an_ideal_solar_cell_0.5_μm_thick_by_direct_absorption_percent": 0.0}, "ground_state": {"method": "r²SCAN", "program": "dft", "energy_above_hull_meV_per_atom": 0, "magnetic_order": "ferromagnetic", "kind_of_order_is_decided_in_this_method": false}, "notes_on_the_results": {"notes": ["Every transition is moved up by 1.49 eV, which makes the least direct gap 3.86 eV, as in HSE06. The band gap in HSE06 is 3.76 eV, and without a phonon or the flip of a spin nothing is absorbed between the two.", "The transition across r²SCAN's least direct gap, at the zone-boundary point k = (0.5, 0, 0), is forbidden or nearly so: its Kane energy 2|p|²/m is under 0.01 eV. The first transition at that point whose mean Kane energy is 1 eV or more lies 0.58 eV higher.", "Direct absorption that is under 1 per μm, but can still matter in a thick piece, begins at the least direct gap of 3.86 eV.", "The polarisations' onsets lie close together: their spread, from where one reaches 1 per μm to where all do, is 0.04 eV.", "Up to 11 eV, the mean ε₂, smoothed by 0.1 eV, has 7 peaks, of which the lowest in energy and the most prominent are 2.7 at 4.4 eV, 1.1 at 5.4 eV, 3.0 at 7.3 eV and 3.4 at 9.4 eV.", "The remaining notes are on the crystal's structure and ground state.", "The ground state's moments on plutonium are the spins alone, without the orbital moments that spin–orbit coupling brings. The real moments on plutonium, and their order, may be quite different, or they may vanish.", "The magnetic order is undecided, since the lowest states are too close to rank with confidence.", "The ground state's band edges weren't searched for again with spin–orbit coupling, so its gap with that may be too wide."]}, "run_times": {"this_property": ["HSE06 single point with band energies, 2 runs (60 atoms, 6 k-points, bands at 6 k-points, spin-polarised): 16 to 18 min each on 32 vCPUs (AMD EPYC).", "PBEsol+U single point, 2 runs (60 atoms, 4 k-points, spin-polarised): 63 to 77 s each on 4 vCPUs (AMD EPYC).", "PBEsol+U search for the lowest filling of the orbitals (60 atoms, 4 k-points, spin-polarised, light settings): 48 s on 4 vCPUs (AMD EPYC).", "r²SCAN single point with independent-particle optics, 2 runs (60 atoms, 54 k-points, spin-polarised): 3.0 min (1 k-point for the optics, 137 empty bands) and 48 min (248 empty bands, k·p interpolation between the k-points) on 16 vCPUs (AMD EPYC).", "Together these used 32 vCPU-hours."]}}